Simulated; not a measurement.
{"formula": "MgZnCo4S8", "space_group": "F-43m", "property": "second-order optical susceptibility", "method": {"name": "r²SCAN perturbation theory to third order, for the electrons at low frequency with the ions held", "program": "The DFT code, with our own scripts for the figures over directions", "known_error": "In our tests on CdTe, ZnGeP₂, GaAs and ZnO, whose gaps in r²SCAN are under 1.5 eV, the largest entries were 1.2, 1.2, 1.35 and 3.2 times those measured with infrared light (ZnO's by Zu et al., arXiv:2304.14532), and a smaller entry was far rougher."}, "notes": ["The response has local fields but no excitons, and keeps r²SCAN's own gap, which is about 1.1 eV on its k-mesh, though a mesh can miss the band edges.", "d is half of χ⁽²⁾, in Voigt's notation with x, y and z along a, b and c. Symmetry, and Kleinman's at low frequency, gives the entries that aren't listed, and all change sign in the inverted crystal.", "A powder's d is Kurtz and Perry's root mean square over orientations, which ignores phase matching. The largest d is a size, without its sign.", "A direction in square brackets is a lattice vector's."], "values": {"powder_d_pm_per_V": 13.9, "largest_d_with_pump_and_harmonic_polarised_alike_pm_per_V": 18.9, "light_polarised_for_that_d": "along [111]", "d_pm_per_V": {"d14": 16.4}, "refractive_index": 3.368, "miller_ratio_pm_per_V": 0.013}, "structure": {"cell": {"a": 9.672}, "sites": [["Mg", "4a", 0, 0, 0], ["Zn", "4c", 0.25, 0.25, 0.25], ["Co", "16e", 0.6254, 0.6254, 0.6254], ["S", "16e", 0.3898, 0.3898, 0.3898], ["S", "16e", 0.8576, 0.8576, 0.8576]], "relaxed_in": "r²SCAN", "starting_structure": "a calculated one from the Materials Project"}, "ground_state": {"method": "r²SCAN", "program": "dft", "energy_above_hull_meV_per_atom": 40, "magnetic_order": "none"}, "notes_on_the_results": {"notes": ["Miller's ratio is the powder's d over the cube of the mean linear susceptibility. The run bounds its own numerical error at 0.03 pm/V in an entry of d.", "The remaining notes are on the crystal's structure and ground state.", "At its size, the gap in r²SCAN is typically 20 to 40% too narrow, by our tests, and can be under half the real one."]}, "run_times": {"this_property": ["r²SCAN DFPT Raman tensors and χ⁽²⁾ with their ground state (14 atoms, 4×4×4 k-mesh, further k-points of its own for the field's response): 90 s on 16 vCPUs (Intel Xeon)."]}}